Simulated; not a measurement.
{"formula": "Cs2SnO12H6", "space_group": "P-3", "property": "orbital make-up of the electronic states", "method": {"name": "r²SCAN+rVV10, with Löwdin's projections of the states", "program": "our DFT code", "known_error": "In our tests on 61 crystals, our DFT code and VASP agreed within 0.05 eV on a centre and 1 point on a share nine times in ten, but another choice of orbitals often changes a share by 10 to 60% of itself, and typically moves a centre by 0.1 eV, or by 0.3 for an early metal's d and 0.7 for a metal's p."}, "notes": ["Our DFT code projects the states on free atoms' orbitals, made orthogonal by Löwdin's method, and our own script averages over energy, so counts and shares are approximate.", "A shell's centre is the mean energy of the middle 80% of its filled states, over all its element's atoms, and its marks are the means around their 10% and 90% points. Its count includes its share of the bonds, so a formally empty shell has one too.", "What a shell has below the lowest energy that is counted, as in the 2s bands of N, O and F, is left out, so its count can be short.", "Energies are from the valence-band top, and states are counted down to −12 eV, or −17 for Cs 5p and Sn 5s. A shell may have gaps between its marks, so its centre is a mean and needn't be a level. Weight in a distant band can pull a mark far out, and the centre too.", "The shares of the highest filled and the lowest empty state are means over any states that are degenerate with them. Those within 0.3 eV can differ, since a flatter band nearby can outweigh that state.", "The rest of the states lies in shells that aren't named, such as most elements' outer s, or in no orbital, as between the atoms. Most metals' empty p shells aren't projected on, so their neighbours' counts and shares take in part of that weight.", "The empty d shell of Cs isn't projected on, so the other atoms' shares take in part of that weight.", "These states are calculated without spin–orbit coupling, which would split Cs 5p and Sn 5p.", "The remaining notes are on the crystal's structure and ground state.", "The gap in r²SCAN+rVV10 is typically 20 to 30% too narrow, by our tests."], "values": {"filled_shells": {"Cs 5p": {"electrons_per_atom": 6.0, "centre_eV": -6.3, "lower_mark_eV": -7.1, "upper_mark_eV": -4.9}, "Sn 5s": {"electrons_per_atom": 0.7, "centre_eV": -6.78, "lower_mark_eV": -12.2, "upper_mark_eV": -1.7}, "Sn 5p": {"electrons_per_atom": 0.9, "centre_eV": -5.06, "lower_mark_eV": -7.7, "upper_mark_eV": -0.9}, "O 2p": {"electrons_per_atom": 4.5, "centre_eV": -3.68, "lower_mark_eV": -7.6, "upper_mark_eV": -0.5}, "H 1s": {"electrons_per_atom": 0.3, "centre_eV": -6.85, "lower_mark_eV": -8.4, "upper_mark_eV": -2.1}}, "shares_within_0.3_eV_of_the_valence_band_top_percent": {"O 2p": 98, "the rest": 2}, "shares_within_0.3_eV_of_the_conduction_band_bottom_percent": {"O 2p": 52, "Sn 5s": 26, "H 1s": 3, "the rest": 19}, "shares_of_the_highest_filled_state_percent": {"O 2p": 99, "the rest": 1}, "shares_of_the_lowest_empty_state_percent": {"O 2p": 52, "Sn 5s": 27, "H 1s": 3, "the rest": 18}}, "structure": {"cell": {"a": 7.494, "c": 5.057}, "sites": [["Cs", "2d", "1/3", "2/3", 0.1147], ["Sn", "1a", 0, 0, 0], ["O", "6g", 0.0708, 0.26, 0.7722], ["O", "6g", 0.0775, 0.7158, 0.682], ["H", "6g", 0.0308, 0.7312, 0.5019]], "relaxed_in": "r²SCAN+rVV10", "starting_structure": "a measured one from the Crystallography Open Database"}, "ground_state": {"method": "r²SCAN+rVV10", "program": "our DFT code", "energy_above_hull_meV_per_atom": 221, "magnetic_order": "none"}, "notes_on_the_results": {"notes": ["The highest energy at which Cs 5p holds most of the states is −5.94 eV, with no empty range between that and the next filled states."]}, "run_times": {"this_property": ["Our DFT code, r²SCAN+rVV10 single point with density of states (21 atoms, 80 k-points, 891-point k-mesh for the density of states): 24 s on 16 vCPUs (AMD EPYC)."]}}